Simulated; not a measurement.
{"material": "amorphous SiO₂/largely crystalline HfO₂ with an oxide layer of 50% Mo and 50% Y", "family": "dipole layers between amorphous silica and largely crystalline hafnia", "design": {"dopant": "Y", "codopant": "Mo", "share": 50}, "added_cations_1e14_per_cm2": {"Mo": 3.63, "Y": 3.63}, "method": "Learned potentials made this structure. NEP89 quenched the two films, and PET-MAD relaxed them, and then, with every mass set to 25 u, melted the middle of the stack at 5000 K, held it at 3200 K for 4.5 ps, cooled it to 1400 K in 9 ps and then to 100 K, and relaxed it. r²SCAN at 500 eV (PAW, Γ point, dipole correction) then relaxed it for up to 12 steps, towards 0.12 eV/Å. Atoms tagged 0 stayed where the potentials put them, and those tagged 2 moved as one body. The undoped stacks' and crystalline oxides' values were calculated beforehand in the DFT code, with the same PAW files. A threshold shift is the vacuum step of a blank, which is the same stack with a layer of HfO₂, less this stack's.", "check_against_measurements": "This method missed its check: for six elements, differences between mean shifts were 0.32 V off, where 0.25 was allowed and predicting no change gives 0.44. That supports a large change's direction, and not its size. The other quantities are unchecked. No measured shift was compared for Mo. Measured with Y alone, in other stacks: −0.14 V for 0.1 nm of its oxide, and −0.22 V for 0.7 nm (Zheng et al., IEEE Transactions on Electron Devices, 2022).", "limits": "There is no silicon channel, gate metal or fixed charge, and the layer was put at the interface by hand. The potentials have no explicit long-range electrostatics. PET-MAD's energies favour large dipoles more than r²SCAN's do, so it probably exaggerates differences between layers. The slab's free faces can set its gap. The melt's height is fixed by an assumed volume for each oxide, which the added thickness mostly repeats.", "note": "This is one small glass. Its step scatters from glass to glass by 0.6 to 1.2 V, depending on the layer, so only the mean of many is a prediction. A state's shares are as the DFT code divides it among the atoms, and another division would give other shares.", "zero_of_the_shifts": "The blank only adds HfO₂ to HfO₂, which should shift nothing, yet its vacuum step lies 0.26 ± 0.05 V from that of the stack with no layer, for an unknown cause. So the zero of these shifts is unsure by about that much, and those from the blank were mostly more negative than the measured ones. This layer's mean shift is negative from the blank and positive from the stack with no layer, so the calculation doesn't show which way it moves a threshold.", "threshold_shift_of_all_cells_V": {"mean": -0.226, "standard_error": 0.074, "cells": 128, "mean_from_the_stack_with_no_layer": 0.039}, "r2SCAN": {"vacuum_step_hafnia_less_silica_eV": -3.144, "slab_gap_eV": 1.513, "highest_filled_state_shares": {"Si": 0.03, "O": 0.95, "Hf": 0.0, "Y": 0.02, "Mo": 0.0}, "lowest_empty_state_shares": {"Si": 0.0, "O": 0.34, "Hf": 0.04, "Y": 0.01, "Mo": 0.61}, "threshold_shift_V": 0.84, "largest_force_left_eV_per_angstrom": 0.115, "dopants": {"Mo": {"effective_coordination_number": 4.24, "oxygen_bond_angstrom": 1.803, "share_of_its_oxygens_on_Si": 0.11, "share_of_its_oxygens_on_Hf": 0.5}, "Y": {"effective_coordination_number": 6.01, "oxygen_bond_angstrom": 2.285, "share_of_its_oxygens_on_Si": 0.36, "share_of_its_oxygens_on_Hf": 0.4}}, "Si_O_Si_bridges": 43, "oxygens_on_one_Si": 11, "O_O_bonds": 0}, "structure_from_the_learned_potentials": {"cell_angstrom": [10.5, 10.5, 30.0], "elements": "Si O Si Si Si O O Si O O Si O O O O O Si O Si O O O O Si O Si Si O O O O Si O O O Si Si Si O O O Si Si Si Si O Si O O O O O O Si O O Si O O O O O O O O O Si O O Si O O Hf Hf O O O O Hf O Hf O O O O O O O Hf O O O O Hf Hf O O O Hf Hf O O Hf Hf O O O Hf O O O O O O O Hf Hf O Hf O O O O O O O O Hf O Hf O Hf Hf O O Hf O Hf O Hf O Hf Hf O O O O O O O Y O O O O O O O O O Mo Mo Mo O Y Y Mo O O Y", "tags": "00010100000110000111010101100011010000111011011010101100001101001110101121222121112211121121222212212221221122112221221111221112121121122122111111111111111111111111111111", "positions_angstrom": [[4.517, 4.554, 6.158], [3.075, 4.313, 6.851], [4.161, 9.939, 6.175], [6.853, 6.389, 13.505], [8.043, 7.101, 6.241], [4.191, 0.524, 10.207], [4.951, 3.144, 5.501], [3.866, 0.668, 8.656], [1.1, 3.578, 8.518], [8.564, 9.489, 8.606], [5.426, 1.963, 6.518], [7.551, 0.826, 10.164], [1.999, 0.733, 15.092], [9.339, 2.092, 8.246], [1.422, 2.11, 6.411], [8.844, 5.83, 5.644], [1.598, 0.598, 6.991], [6.758, 8.054, 13.226], [4.321, 0.073, 11.777], [0.387, 5.738, 14.882], [9.036, 8.365, 6.302], [4.25, 4.428, 11.253], [6.899, 2.22, 7.084], [9.776, 5.03, 14.012], [2.257, 0.732, 8.47], [5.772, 4.955, 10.869], [8.294, 9.928, 10.128], [7.51, 6.721, 7.738], [4.508, 1.939, 7.872], [8.569, 0.456, 6.349], [7.939, 3.407, 17.189], [9.858, 0.194, 12.502], [5.689, 4.797, 7.265], [2.559, 8.781, 14.706], [2.621, 10.382, 5.956], [6.006, 6.187, 8.037], [9.541, 4.578, 6.36], [8.461, 1.982, 6.865], [4.611, 8.856, 11.491], [5.709, 5.968, 9.597], [9.671, 9.987, 11.037], [9.264, 9.726, 7.139], [3.605, 3.247, 12.135], [3.728, 8.67, 15.862], [1.624, 3.633, 6.965], [5.922, 10.447, 12.513], [2.007, 10.118, 13.915], [5.227, 0.574, 5.703], [6.739, 3.716, 10.692], [0.638, 4.596, 6.1], [2.041, 3.096, 11.734], [5.017, 7.252, 7.316], [0.495, 9.888, 13.357], [6.169, 8.859, 11.902], [9.304, 4.631, 7.993], [4.519, 5.859, 5.167], [5.155, 7.275, 5.69], [0.322, 10.137, 7.184], [8.392, 5.858, 13.724], [4.58, 1.915, 12.137], [6.736, 7.377, 5.306], [2.346, 0.678, 18.836], [4.384, 8.617, 5.268], [4.37, 9.854, 7.814], [5.345, 1.256, 15.03], [10.023, 3.4, 10.468], [0.412, 3.158, 11.812], [8.979, 3.137, 5.843], [0.101, 9.728, 17.539], [10.008, 3.449, 8.878], [2.974, 0.001, 12.682], [10.453, 4.434, 12.677], [3.614, 3.018, 23.313], [1.857, 6.819, 20.648], [8.857, 1.607, 22.828], [3.616, 1.646, 24.787], [1.866, 4.136, 23.011], [7.465, 9.231, 17.313], [0.115, 3.021, 23.308], [0.162, 5.473, 20.837], [5.166, 1.631, 20.704], [1.695, 5.692, 18.944], [5.362, 1.607, 22.827], [3.612, 6.905, 24.758], [5.517, 3.78, 16.196], [10.496, 7.975, 21.128], [7.052, 8.1, 21.077], [1.869, 9.392, 22.999], [5.324, 6.7, 20.593], [3.606, 7.1, 16.358], [7.114, 4.466, 24.832], [3.603, 5.579, 20.66], [3.611, 4.463, 24.833], [0.117, 8.276, 23.279], [5.362, 5.614, 24.397], [8.863, 4.133, 23.016], [9.34, 3.59, 14.778], [3.62, 9.702, 24.817], [8.867, 0.351, 24.405], [1.551, 0.388, 17.006], [5.362, 4.134, 23.021], [0.116, 4.466, 24.826], [7.117, 8.272, 23.283], [3.55, 4.267, 19.094], [0.113, 6.906, 24.751], [5.36, 6.861, 22.805], [3.566, 2.859, 21.183], [6.964, 9.21, 19.256], [5.371, 9.39, 23.002], [1.866, 6.865, 22.801], [1.797, 8.439, 19.371], [0.194, 2.816, 21.246], [7.111, 1.648, 24.788], [0.118, 9.703, 24.817], [0.116, 1.647, 24.778], [9.082, 1.572, 20.762], [3.618, 8.273, 23.281], [7.111, 6.906, 24.76], [5.16, 5.797, 16.622], [3.637, 8.073, 21.111], [7.011, 5.532, 20.831], [1.76, 3.177, 19.296], [8.858, 6.862, 22.802], [7.121, 9.703, 24.822], [7.135, 2.449, 21.004], [5.37, 5.483, 18.715], [8.486, 10.453, 19.774], [1.866, 5.614, 24.39], [0.297, 0.321, 20.666], [7.112, 3.02, 23.314], [3.548, 0.302, 20.961], [8.785, 6.59, 20.704], [8.864, 5.614, 24.392], [5.553, 0.126, 19.418], [9.314, 2.812, 19.223], [5.369, 0.352, 24.406], [1.87, 1.609, 22.826], [1.92, 1.616, 20.668], [8.866, 9.391, 23.0], [1.87, 0.352, 24.403], [5.202, 8.099, 19.074], [10.362, 9.271, 19.458], [3.607, 9.475, 19.409], [8.743, 7.947, 19.118], [6.253, 5.885, 12.112], [8.552, 8.236, 15.232], [7.27, 6.409, 17.022], [5.892, 6.03, 14.749], [8.398, 0.334, 13.178], [8.264, 1.128, 15.782], [7.093, 4.003, 19.183], [0.142, 4.363, 17.52], [3.758, 3.611, 13.78], [8.945, 5.275, 19.171], [10.139, 7.077, 17.163], [3.227, 9.543, 17.177], [7.292, 8.776, 10.763], [0.168, 1.918, 16.897], [5.205, 8.988, 15.426], [5.098, 2.914, 19.156], [9.121, 2.553, 16.239], [0.092, 4.266, 19.277], [5.277, 2.943, 14.657], [10.401, 1.74, 12.374], [1.552, 5.976, 16.636], [7.016, 1.943, 11.802], [8.515, 7.679, 16.876], [3.398, 4.718, 17.146], [6.712, 3.236, 13.732], [7.009, 9.936, 14.792]]}, "structure_after_r2SCAN": {"cell_angstrom": [10.5, 10.5, 30.0], "elements": "Si O Si Si Si O O Si O O Si O O O O O Si O Si O O O O Si O Si Si O O O O Si O O O Si Si Si O O O Si Si Si Si O Si O O O O O O Si O O Si O O O O O O O O O Si O O Si O O Hf Hf O O O O Hf O Hf O O O O O O O Hf O O O O Hf Hf O O O Hf Hf O O Hf Hf O O O Hf O O O O O O O Hf Hf O Hf O O O O O O O O Hf O Hf O Hf Hf O O Hf O Hf O Hf O Hf Hf O O O O O O O Y O O O O O O O O O Mo Mo Mo O Y Y Mo O O Y", "tags": "00010100000110000111010101100011010000111011011010101100001101001110101121222121112211121121222212212221221122112221221111221112121121122122111111111111111111111111111111", "positions_angstrom": [[4.517, 4.554, 6.158], [3.075, 4.313, 6.851], [4.161, 9.939, 6.175], [6.678, 6.674, 13.498], [8.043, 7.101, 6.241], [4.168, 0.647, 10.218], [4.951, 3.144, 5.501], [3.866, 0.668, 8.656], [1.1, 3.578, 8.518], [8.564, 9.489, 8.606], [5.426, 1.963, 6.518], [7.442, 0.962, 10.091], [1.745, 1.102, 15.038], [9.339, 2.092, 8.246], [1.422, 2.11, 6.411], [8.844, 5.83, 5.644], [1.598, 0.598, 6.991], [6.602, 8.32, 13.229], [4.151, 0.262, 11.804], [0.195, 6.1, 14.825], [9.036, 8.365, 6.302], [4.138, 4.59, 11.226], [6.899, 2.22, 7.084], [9.606, 5.347, 13.959], [2.257, 0.732, 8.47], [5.662, 5.142, 10.906], [8.189, 10.058, 10.074], [7.51, 6.721, 7.738], [4.508, 1.939, 7.872], [8.569, 0.456, 6.349], [7.688, 3.764, 17.201], [9.689, 0.414, 12.488], [5.689, 4.797, 7.265], [2.328, 9.135, 14.809], [2.621, 10.382, 5.956], [6.006, 6.187, 8.037], [9.541, 4.578, 6.36], [8.461, 1.982, 6.865], [4.44, 9.038, 11.549], [5.658, 6.082, 9.596], [9.527, 10.177, 11.042], [9.264, 9.726, 7.139], [3.456, 3.448, 12.123], [3.528, 9.095, 15.934], [1.624, 3.633, 6.965], [5.755, 10.658, 12.526], [1.788, 10.415, 13.924], [5.227, 0.574, 5.703], [6.681, 3.939, 10.803], [0.638, 4.596, 6.1], [1.89, 3.319, 11.757], [5.017, 7.252, 7.316], [0.295, 10.101, 13.374], [6.01, 9.073, 11.889], [9.304, 4.631, 7.993], [4.519, 5.859, 5.167], [5.155, 7.275, 5.69], [0.322, 10.137, 7.184], [8.221, 6.157, 13.675], [4.383, 2.094, 12.137], [6.736, 7.377, 5.306], [2.131, 1.275, 18.82], [4.384, 8.617, 5.268], [4.37, 9.854, 7.814], [5.132, 1.56, 15.103], [9.931, 3.525, 10.462], [0.266, 3.362, 11.834], [8.979, 3.137, 5.843], [-0.091, 10.272, 17.551], [10.008, 3.449, 8.878], [2.787, 0.204, 12.692], [10.279, 4.653, 12.67], [3.338, 3.636, 23.316], [1.608, 7.419, 20.642], [8.581, 2.226, 22.831], [3.34, 2.264, 24.791], [1.591, 4.754, 23.014], [7.238, 9.677, 17.298], [-0.161, 3.64, 23.312], [-0.083, 6.069, 20.821], [4.903, 2.228, 20.701], [1.466, 6.278, 18.939], [5.086, 2.226, 22.83], [3.336, 7.524, 24.762], [5.269, 4.156, 16.192], [10.218, 8.581, 21.136], [6.808, 8.699, 21.074], [1.593, 10.011, 23.002], [5.054, 7.281, 20.594], [3.407, 7.541, 16.458], [6.838, 5.085, 24.835], [3.335, 6.182, 20.686], [3.335, 5.082, 24.837], [-0.159, 8.894, 23.283], [5.086, 6.232, 24.4], [8.587, 4.751, 23.02], [9.128, 3.97, 14.799], [3.344, 10.32, 24.821], [8.591, 0.97, 24.408], [1.354, 0.906, 16.986], [5.086, 4.752, 23.025], [-0.16, 5.084, 24.829], [6.841, 8.891, 23.287], [3.271, 4.843, 19.11], [-0.162, 7.524, 24.754], [5.084, 7.479, 22.808], [3.293, 3.466, 21.179], [6.716, 9.781, 19.24], [5.096, 10.009, 23.005], [1.59, 7.484, 22.804], [1.545, 9.047, 19.413], [-0.083, 3.397, 21.276], [6.836, 2.266, 24.792], [-0.158, 10.322, 24.821], [-0.16, 2.265, 24.782], [8.813, 2.161, 20.768], [3.342, 8.892, 23.284], [6.836, 7.524, 24.763], [4.925, 6.183, 16.59], [3.388, 8.68, 21.124], [6.74, 6.123, 20.816], [1.463, 3.763, 19.322], [8.582, 7.481, 22.805], [6.845, 10.321, 24.826], [6.869, 3.052, 20.998], [5.063, 6.03, 18.717], [8.229, 11.04, 19.752], [1.59, 6.232, 24.393], [0.032, 0.923, 20.655], [6.836, 3.638, 23.318], [3.28, 0.904, 20.978], [8.516, 7.179, 20.715], [8.588, 6.232, 24.395], [5.315, 0.699, 19.456], [9.074, 3.409, 19.248], [5.093, 0.97, 24.409], [1.594, 2.228, 22.829], [1.652, 2.202, 20.668], [8.591, 10.009, 23.003], [1.594, 0.97, 24.407], [4.96, 8.676, 19.089], [10.097, 9.862, 19.461], [3.371, 10.069, 19.425], [8.505, 8.497, 19.118], [6.03, 6.126, 12.147], [8.262, 8.565, 15.242], [7.007, 6.801, 17.098], [5.73, 6.366, 14.769], [8.222, 0.592, 13.142], [8.072, 1.472, 15.748], [6.832, 4.582, 19.138], [-0.103, 4.955, 17.525], [3.602, 3.863, 13.753], [8.681, 5.857, 19.174], [9.906, 7.594, 17.148], [3.032, 10.043, 17.205], [7.135, 8.97, 10.755], [-0.045, 2.432, 16.91], [5.001, 9.348, 15.453], [4.829, 3.484, 19.16], [8.867, 2.924, 16.23], [-0.173, 4.869, 19.261], [5.096, 3.235, 14.677], [10.27, 1.948, 12.419], [1.324, 6.492, 16.574], [6.857, 2.085, 11.725], [8.241, 8.095, 16.904], [3.117, 5.149, 17.139], [6.519, 3.445, 13.718], [6.786, 10.286, 14.745]]}, "run_times": ["melt and quench of 2 cells with the learned potential PET-MAD, 64 runs (170 atoms): 2,051 to 5,493 s each on 4 vCPUs (AMD EPYC, Intel Xeon).", "r²SCAN relaxation, 128 runs (170 atoms): 131 to 1,350 s each on 16 vCPUs (AMD EPYC, Intel Xeon).", "HSE06 single point, 4 runs (170 atoms): 487 to 845 s each on 16 vCPUs (AMD EPYC, Intel Xeon)."]}